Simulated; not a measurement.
{"material": "amorphous SiO₂/largely crystalline HfO₂ with an oxide layer of 75% Li and 25% Y", "family": "dipole layers between amorphous silica and largely crystalline hafnia", "design": {"dopant": "Y", "codopant": "Li", "share": 75}, "added_cations_1e14_per_cm2": {"Li": 5.44, "Y": 1.81}, "method": "Learned potentials made this structure. NEP89 quenched the two films, and PET-MAD relaxed them, and then, with every mass set to 25 u, melted the middle of the stack at 5000 K, held it at 3200 K for 4.5 ps, cooled it to 1400 K in 9 ps and then to 100 K, and relaxed it. r²SCAN at 500 eV (PAW, Γ point, dipole correction) then relaxed it for up to 12 steps, towards 0.12 eV/Å. Atoms tagged 0 stayed where the potentials put them, and those tagged 2 moved as one body. The undoped stacks' and crystalline oxides' values were calculated beforehand in the DFT code, with the same PAW files. A threshold shift is the vacuum step of a blank, which is the same stack with a layer of HfO₂, less this stack's.", "check_against_measurements": "This method missed its check: for six elements, differences between mean shifts were 0.32 V off, where 0.25 was allowed and predicting no change gives 0.44. That supports a large change's direction, and not its size. The other quantities are unchecked. No measured shift was compared for Li. Measured with Y alone, in other stacks: −0.14 V for 0.1 nm of its oxide, and −0.22 V for 0.7 nm (Zheng et al., IEEE Transactions on Electron Devices, 2022).", "limits": "There is no silicon channel, gate metal or fixed charge, and the layer was put at the interface by hand. The potentials have no explicit long-range electrostatics. PET-MAD's energies favour large dipoles more than r²SCAN's do, so it probably exaggerates differences between layers. The slab's free faces can set its gap. The melt's height is fixed by an assumed volume for each oxide, which the added thickness mostly repeats.", "note": "This is one small glass. Its step scatters from glass to glass by 0.6 to 1.2 V, depending on the layer, so only the mean of many is a prediction. A state's shares are as the DFT code divides it among the atoms, and another division would give other shares.", "zero_of_the_shifts": "The blank only adds HfO₂ to HfO₂, which should shift nothing, yet its vacuum step lies 0.26 ± 0.05 V from that of the stack with no layer, for an unknown cause. So the zero of these shifts is unsure by about that much, and those from the blank were mostly more negative than the measured ones.", "threshold_shift_of_all_cells_V": {"mean": -0.751, "standard_error": 0.082, "cells": 127, "mean_from_the_stack_with_no_layer": -0.49}, "r2SCAN": {"vacuum_step_hafnia_less_silica_eV": -0.398, "slab_gap_eV": 4.549, "highest_filled_state_shares": {"O": 0.95, "Si": 0.0, "Hf": 0.04, "Li": 0.0, "Y": 0.0}, "lowest_empty_state_shares": {"O": 0.69, "Si": 0.23, "Hf": 0.03, "Li": 0.03, "Y": 0.01}, "threshold_shift_V": -1.22, "largest_force_left_eV_per_angstrom": 0.116, "dopants": {"Li": {"effective_coordination_number": 2.69, "oxygen_bond_angstrom": 1.94, "share_of_its_oxygens_on_Si": 0.87, "share_of_its_oxygens_on_Hf": 0.33}, "Y": {"effective_coordination_number": 5.18, "oxygen_bond_angstrom": 2.247, "share_of_its_oxygens_on_Si": 0.56, "share_of_its_oxygens_on_Hf": 0.44}}, "Si_O_Si_bridges": 43, "oxygens_on_one_Si": 10, "O_O_bonds": 0}, "structure_from_the_learned_potentials": {"cell_angstrom": [10.5, 10.5, 28.0], "elements": "O O O O Si O Si O O O O O Si O O Si Si Si O Si Si O O O Si O Si O O Si O O O Si O O O O O Si Si O O Si O O O O O Si Si O O O O O O Si Si O Si O O O Si Si O O Si O O Si O O Hf Hf O O O O O O O O O Hf Hf O Hf O Hf Hf Hf Hf O O Hf O Hf O O O O O O O O Hf Hf O Hf Hf Hf O O O Hf O O O O O O Hf O Hf O O O O O O Hf Hf O O O Hf O O O O Hf Hf Li Y Li O Li O Li O O Y O Li O Li", "tags": "10110000110111101011100100001110110111110001000101110100000011100101001011211212112221121211122221221211121222221122222121121111121221211112221211111111111111", "positions_angstrom": [[2.823, 6.486, 10.749], [8.443, 6.073, 8.032], [8.101, 3.556, 16.863], [4.408, 8.459, 9.995], [9.724, 2.888, 8.513], [2.887, 0.908, 8.217], [4.263, 3.494, 7.185], [10.034, 6.24, 6.022], [0.677, 9.21, 10.404], [1.075, 2.344, 12.875], [4.219, 4.968, 6.518], [0.001, 6.468, 10.267], [3.455, 1.816, 9.49], [5.39, 5.883, 10.112], [6.021, 3.32, 13.91], [7.697, 0.242, 6.043], [2.109, 3.242, 12.05], [8.454, 5.959, 6.398], [7.923, 1.103, 11.85], [4.367, 3.549, 14.209], [5.466, 9.316, 13.568], [3.634, 6.554, 8.38], [2.22, 6.694, 6.216], [1.348, 4.672, 11.731], [1.938, 1.7, 7.131], [7.77, 4.581, 5.808], [6.352, 8.117, 6.302], [4.83, 7.526, 6.158], [8.024, 5.884, 10.475], [5.086, 9.823, 10.586], [6.906, 3.488, 10.44], [3.028, 2.708, 6.429], [8.9, 8.766, 9.161], [9.278, 5.755, 9.427], [8.655, 2.882, 7.326], [9.189, 2.188, 9.921], [6.352, 0.021, 14.135], [3.528, 3.548, 12.789], [2.418, 2.304, 10.674], [8.082, 2.503, 11.157], [7.491, 9.409, 8.686], [9.236, 10.458, 5.599], [0.541, 7.594, 8.117], [0.224, 8.79, 12.005], [6.641, 9.567, 5.57], [3.904, 3.24, 8.778], [10.012, 4.357, 9.148], [6.636, 9.727, 10.044], [6.643, 8.289, 7.885], [4.105, 6.875, 9.862], [6.622, 5.078, 10.776], [7.894, 5.224, 14.532], [7.672, 0.173, 7.677], [4.501, 8.618, 14.728], [0.144, 10.117, 7.884], [0.609, 8.67, 5.715], [5.844, 3.1, 7.014], [0.024, 8.908, 8.965], [0.727, 7.261, 6.516], [7.322, 1.73, 5.49], [1.307, 6.221, 11.253], [2.728, 0.01, 16.683], [6.433, 5.277, 12.366], [1.306, 0.767, 5.959], [0.179, 10.134, 6.254], [7.245, 4.302, 13.412], [0.671, 2.4, 7.932], [1.068, 7.402, 12.362], [3.73, 6.478, 6.783], [7.495, 7.1, 5.756], [4.544, 0.779, 10.083], [7.357, 3.101, 6.397], [5.227, 5.306, 18.798], [2.922, 7.007, 16.66], [7.605, 6.991, 22.081], [1.405, 3.479, 18.391], [9.169, 1.516, 14.912], [8.753, 1.741, 22.509], [8.488, 8.795, 15.263], [9.079, 3.492, 20.696], [2.526, 8.772, 18.462], [0.02, 8.699, 18.853], [3.503, 5.237, 22.507], [1.105, 3.488, 20.503], [1.066, 8.74, 22.462], [1.316, 10.49, 18.332], [9.37, 1.89, 16.841], [8.754, 8.739, 22.509], [6.682, 3.405, 18.352], [6.354, 3.493, 20.497], [3.978, 8.828, 16.939], [3.918, 1.769, 17.07], [1.47, 7.028, 18.35], [7.605, 3.491, 22.083], [3.509, 8.744, 22.506], [6.312, 8.742, 22.451], [4.945, 8.743, 20.976], [2.807, 3.516, 16.907], [10.196, 8.742, 20.987], [3.508, 1.742, 22.505], [7.731, 1.456, 18.053], [3.824, 3.491, 20.688], [8.082, 6.808, 16.909], [0.568, 10.106, 12.861], [2.514, 5.297, 18.581], [3.829, 6.992, 20.696], [4.053, 2.155, 14.992], [4.944, 1.743, 20.976], [7.608, 10.49, 22.083], [1.064, 1.743, 22.464], [10.196, 1.742, 20.988], [2.358, 3.49, 22.086], [6.458, 10.461, 18.428], [10.305, 10.433, 16.921], [9.077, 6.994, 20.691], [6.308, 5.242, 22.453], [2.358, 6.991, 22.087], [6.355, 6.99, 20.495], [1.107, 6.994, 20.502], [5.327, 3.473, 16.947], [3.828, 10.494, 20.689], [2.493, 1.692, 18.582], [5.28, 0.045, 16.831], [2.363, 10.491, 22.088], [5.479, 6.963, 16.732], [6.624, 6.937, 18.403], [8.413, 3.516, 12.504], [10.478, 1.792, 18.775], [5.238, 1.732, 18.85], [1.06, 5.246, 22.455], [7.761, 5.185, 18.731], [8.75, 5.244, 22.506], [4.942, 5.241, 20.978], [3.996, 5.192, 17.095], [6.312, 1.744, 22.45], [5.181, 8.687, 18.756], [10.484, 5.199, 18.874], [9.254, 5.175, 17.296], [7.73, 8.873, 18.271], [9.081, 10.491, 20.697], [1.107, 10.49, 20.507], [6.356, 10.49, 20.496], [9.338, 8.576, 17.044], [10.192, 5.244, 20.982], [1.518, 0.799, 13.925], [6.965, 7.153, 15.004], [5.949, 1.595, 14.825], [4.138, 4.996, 14.935], [0.636, 0.999, 11.51], [0.102, 3.567, 16.796], [3.434, 6.861, 14.687], [0.08, 6.918, 16.871], [6.534, 8.16, 13.112], [8.495, 10.297, 13.58], [9.157, 8.587, 12.168], [7.698, 7.687, 11.692], [4.748, 9.795, 12.167], [9.902, 2.807, 13.708]]}, "structure_after_r2SCAN": {"cell_angstrom": [10.5, 10.5, 28.0], "elements": "O O O O Si O Si O O O O O Si O O Si Si Si O Si Si O O O Si O Si O O Si O O O Si O O O O O Si Si O O Si O O O O O Si Si O O O O O O Si Si O Si O O O Si Si O O Si O O Si O O Hf Hf O O O O O O O O O Hf Hf O Hf O Hf Hf Hf Hf O O Hf O Hf O O O O O O O O Hf Hf O Hf Hf Hf O O O Hf O O O O O O Hf O Hf O O O O O O Hf Hf O O O Hf O O O O Hf Hf Li Y Li O Li O Li O O Y O Li O Li", "tags": "10110000110111101011100100001110110111110001000101110100000011100101001011211212112221121211122221221211121222221122222121121111121221211112221211111111111111", "positions_angstrom": [[2.845, 6.513, 10.761], [8.443, 6.073, 8.032], [8.19, 3.398, 16.514], [4.392, 8.497, 9.926], [9.724, 2.888, 8.513], [2.887, 0.908, 8.217], [4.263, 3.494, 7.185], [10.034, 6.24, 6.022], [0.756, 9.159, 10.372], [1.379, 2.271, 12.94], [4.219, 4.968, 6.518], [0.057, 6.42, 10.25], [3.508, 1.797, 9.451], [5.411, 5.968, 10.226], [6.249, 3.215, 13.745], [7.697, 0.242, 6.043], [2.278, 3.191, 12.001], [8.454, 5.959, 6.398], [7.662, 1.13, 11.705], [4.575, 3.468, 13.935], [5.45, 9.249, 13.363], [3.634, 6.554, 8.38], [2.22, 6.694, 6.216], [1.453, 4.596, 11.696], [1.938, 1.7, 7.131], [7.77, 4.581, 5.808], [6.352, 8.117, 6.302], [4.83, 7.526, 6.158], [8.052, 5.993, 10.452], [5.099, 9.843, 10.518], [6.923, 3.602, 10.421], [3.028, 2.708, 6.429], [8.901, 8.763, 9.159], [9.3, 5.766, 9.422], [8.655, 2.882, 7.326], [9.137, 2.148, 9.847], [6.427, -0.151, 13.987], [3.798, 3.523, 12.476], [2.457, 2.19, 10.639], [8.04, 2.494, 11.049], [7.491, 9.409, 8.686], [9.236, 10.458, 5.599], [0.541, 7.594, 8.117], [0.288, 8.736, 11.972], [6.641, 9.567, 5.57], [3.904, 3.24, 8.778], [10.012, 4.357, 9.148], [6.673, 9.64, 10.07], [6.643, 8.289, 7.885], [4.113, 6.904, 9.863], [6.684, 5.178, 10.833], [8.266, 5.048, 14.448], [7.672, 0.173, 7.677], [4.417, 8.566, 14.438], [0.144, 10.117, 7.884], [0.609, 8.67, 5.715], [5.844, 3.1, 7.014], [0.024, 8.908, 8.965], [0.727, 7.261, 6.516], [7.322, 1.73, 5.49], [1.342, 6.159, 11.248], [2.762, -0.062, 16.248], [6.674, 5.304, 12.455], [1.306, 0.767, 5.959], [0.179, 10.134, 6.254], [7.512, 4.177, 13.343], [0.671, 2.4, 7.932], [1.053, 7.314, 12.367], [3.73, 6.478, 6.783], [7.495, 7.1, 5.756], [4.674, 0.796, 9.93], [7.357, 3.101, 6.397], [5.34, 5.202, 18.396], [3.019, 6.883, 16.304], [7.719, 6.872, 21.67], [1.488, 3.394, 17.979], [9.284, 1.47, 14.574], [8.867, 1.622, 22.097], [8.57, 8.685, 14.86], [9.193, 3.373, 20.284], [2.609, 8.679, 18.057], [0.113, 8.58, 18.436], [3.616, 5.118, 22.095], [1.219, 3.369, 20.092], [1.18, 8.621, 22.05], [1.406, 10.382, 17.925], [9.463, 1.774, 16.518], [8.868, 8.62, 22.098], [6.774, 3.299, 17.966], [6.468, 3.374, 20.085], [4.049, 8.732, 16.561], [4.0, 1.667, 16.715], [1.552, 6.903, 17.935], [7.719, 3.372, 21.671], [3.622, 8.625, 22.094], [6.426, 8.623, 22.039], [5.058, 8.624, 20.564], [2.902, 3.421, 16.518], [10.31, 8.622, 20.575], [3.622, 1.622, 22.093], [7.821, 1.314, 17.686], [3.938, 3.372, 20.276], [8.192, 6.74, 16.516], [0.717, 10.0, 12.854], [2.612, 5.184, 18.209], [3.943, 6.872, 20.284], [4.19, 2.059, 14.64], [5.058, 1.624, 20.564], [7.722, 10.37, 21.671], [1.178, 1.623, 22.052], [10.31, 1.623, 20.576], [2.472, 3.37, 21.674], [6.543, 10.34, 18.035], [10.41, 10.323, 16.497], [9.191, 6.875, 20.279], [6.422, 5.123, 22.042], [2.472, 6.872, 21.675], [6.469, 6.87, 20.083], [1.221, 6.875, 20.09], [5.422, 3.364, 16.563], [3.942, 10.375, 20.277], [2.575, 1.587, 18.194], [5.32, -0.057, 16.472], [2.477, 10.371, 21.676], [5.611, 6.872, 16.287], [6.732, 6.849, 17.98], [8.608, 3.446, 12.338], [10.57, 1.676, 18.376], [5.329, 1.627, 18.452], [1.174, 5.126, 22.043], [7.858, 5.09, 18.286], [8.864, 5.125, 22.094], [5.056, 5.121, 20.566], [4.098, 5.09, 16.739], [6.426, 1.625, 22.038], [5.283, 8.557, 18.352], [10.573, 5.089, 18.426], [9.316, 5.059, 16.818], [7.83, 8.786, 17.852], [9.195, 10.372, 20.285], [1.22, 10.371, 20.095], [6.47, 10.371, 20.085], [9.447, 8.459, 16.633], [10.306, 5.125, 20.57], [1.549, 0.613, 14.169], [7.144, 7.011, 14.557], [6.026, 1.464, 14.572], [4.302, 4.922, 14.609], [1.26, 0.815, 11.641], [0.197, 3.437, 16.368], [3.528, 6.764, 14.384], [0.188, 6.814, 16.436], [6.413, 8.077, 12.76], [8.524, 10.326, 13.339], [9.203, 8.624, 12.004], [7.672, 7.994, 11.303], [4.683, 9.906, 12.066], [10.18, 2.808, 13.579]]}, "run_times": ["melt and quench of 2 cells with the learned potential PET-MAD, 64 runs (158 atoms): 1,985 to 5,179 s each on 4 vCPUs (AMD EPYC, Intel Xeon).", "r²SCAN relaxation, 127 runs (158 atoms): 90 to 595 s each on 16 vCPUs (AMD EPYC, Intel Xeon).", "HSE06 single point, 4 runs (158 atoms): 403 to 1,016 s each on 16 vCPUs (AMD EPYC, Intel Xeon)."]}